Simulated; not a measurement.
{"formula": "Y2Ga7", "space_group": "P-3m1", "property": "optical response and colour of a metal", "method": {"name": "r²SCAN", "program": "dft", "known_error": "In our tests on 21 metals, its reflectance near 633 nm missed the measured one by 4 percentage points in the median, but by 19 to 28 in copper, TiN and AuAl₂, and in an earlier test by 38 in VN."}, "notes": ["The spectrum is that of independent particles, without local fields or spin–orbit coupling. The free electrons' damping isn't calculated, but taken as 0.1 eV. The transitions between bands are smeared by 0.1 eV, and their lifetimes, which would smooth peaks and dips, are left out.", "A reflectance is a flat surface's at normal incidence, and the colour is that of its mirror reflection in daylight. They and ε are means over polarisations. The film is free-standing and has that mean ε, and the sunlight is AM1.5G. The sphere is far smaller than the wavelength, and a value for a range is a mean over photon energy. The dip is the lowest clear local minimum from 390 to 750 nm, and its place is only rough.", "The lowest plasmon is taken as the first energy at which ε₁ rises through zero with an ε₂ under 2, or under 5 if that zero is sharp. The strongest peak of energy loss can lie far higher. Over 8 eV ε₁ often grazes zero, so the plasmon can be many eV wide, and another zero could have counted. Its energy hasn't been tested against measurement."], "structure": {"cell": {"a": 5.904, "c": 5.631}, "sites": [["Y", "2d", "1/3", "2/3", 0.1429], ["Ga", "1a", 0, 0, 0], ["Ga", "6i", 0.1807, 0.8193, 0.6662]], "relaxed_in": "r²SCAN", "starting_structure": "a calculated one from the Open Quantum Materials Database"}, "values": {"unscreened_plasma_energy_of_free_electrons_eV": 4.85, "least_unscreened_plasma_energy_over_polarisations_eV": 4.11, "polarisation_of_plasmon_and_onset": "across c", "lowest_plasmon_eV": 14.17, "interband_onset_eV": null, "reflectance_percent": {"450 nm": 62, "550 nm": 65, "633 nm": 66, "650 nm": 66}, "permittivity_at_633_nm": {"ε1": -8.0, "ε2": 30}, "dip_in_reflectance": {"wavelength_nm": 440, "reflectance_percent": 62}, "interband_ε2": {"0.5 eV": 106, "0.75 eV": 77, "1 eV": 55, "1.25 eV": 50, "1.5 eV": 37, "2 eV": 30, "3 eV": 21, "5 eV": 6.4}, "plasmonic_quality_−ε1/ε2_at_633_nm": 0.26, "colour_CIELAB": {"L*": 85, "a*": -1, "b*": 2, "C*": 2}, "sunlight_absorbed_by_an_opaque_piece_percent": 31, "daylight_through_a_10_nm_film_percent": 14, "width_of_hyperbolic_range_eV": 0.0, "absorption_of_a_small_sphere_in_water_um2_per_um3": {"400 to 700 nm": 10, "700 to 1350 nm": 3.0}, "mean_interband_ε2_from_800_to_2500_nm": 62}, "ground_state": {"method": "r²SCAN", "program": "dft", "energy_above_hull_meV_per_atom": 32, "magnetic_order": "none"}, "notes_on_the_results": {"notes": ["The free electrons' plasma energy is 4.85 eV (5.2 across c and 4.1 along c). The plasmon is given for light polarised across c, where the crystal conducts best. With the transitions between bands, the lowest plasmon lies at 14.17 eV, where that polarisation's ε₁ rises through zero and ε₂, with the free electrons' part, is 0.11.", "For light polarised across c, the ε₂ of the transitions between bands is already over 1 at 0.3 eV, the lowest energy that is looked at, so no onset is given. A clear window, in which it stays under 1 just above the plasmon, is looked for only where the plasmon lies under 5 eV.", "At 633 nm, depending on the polarisation, it reflects 68% across c and 62% along c, a contrast of 6 points.", "The absorption of a small sphere of it in water has no strong, clear peak between 0.5 and 5 eV, but rises to 58 μm² per μm³ by 5 eV. The sphere's plasmon needs ε₁ near −3.5 and a small ε₂.", "From 0.62 eV to 1.91 eV, ε₁ is negative for one polarisation and positive for another. But to count as hyperbolic it has to be larger in size than ε₂ in both, and no such range is 0.05 eV wide. Within that stretch it comes nearest at 0.83 eV, where ε is −51 + 84i across c and 19 + 44i along c."]}, "run_times": {"this_property": ["r²SCAN single point with independent-particle optics (9 atoms, 486 k-points, 118 bands, k·p interpolation between the k-points): 1.7 min on 4 vCPUs (AMD EPYC)."]}}